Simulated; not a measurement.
{"formula": "EuOs4Sb12", "space_group": "Im-3", "property": "relaxed structure and ground state", "method": {"name": "r²SCAN+D4", "program": "dft", "in_general": "The crystal is relaxed with density functional theory in a plane-wave PAW code, using r²SCAN+D4, with spin. That is r²SCAN, a meta-GGA functional, with the D4 correction for dispersion forces. DFT starts from a learned potential's guess (PET-MAD or PET-OMat) where that lies near the starting structure, and from the starting structure too where the guess goes far. A few collinear magnetic orders are tried wherever a moment survives, and the relaxation keeps the starting symmetry unless such an order lowers it. All this is at 0 K, for perfectly ordered crystals, without zero-point energy, spin–orbit coupling or a Hubbard U. D4 adds an attraction between pairs of atoms, whose strength goes by their elements, their numbers of neighbours and their estimated charges, and a term for triples. For many elements the pairs' strength can change abruptly with the number of neighbours, which put steps of up to 40 meV per atom in the energies of their measured crystals as we scaled the cells. Such steps turned up with Be, Na, Mg, K, Ca, Cr, Mn, Fe, Co, Ni, Rb, Sr, Tc, Ru, Pd, In, Sn, Cs, Ba, Eu, Re, Os, Tl and Pb, though seldom with some of them. Smaller ones, of up to about 7 meV per atom, also turned up with some of the other elements, most often Mo and W.", "caveats": ["r²SCAN puts Eu's filled 4f levels too high, which narrows the gap of a compound of divalent Eu or closes it, and its volume can be 5% too small. It also binds trivalent Eu too weakly, by about 0.6 eV for each Eu atom beyond its usual error, in our test against measurement."]}, "notes": ["r²SCAN puts Eu's filled 4f levels too high, which narrows the gap of a compound of divalent Eu or closes it, and its volume can be 5% too small. It also binds trivalent Eu too weakly, by about 0.6 eV for each Eu atom beyond its usual error, in our test against measurement.", "The dispersion term of r²SCAN+D4 can change abruptly with an atom's number of neighbours. As we scaled measured crystals' cells, this put steps of up to 4 meV per atom in the energies of some with Eu, and of up to 13 meV per atom in the energies of some with Os. We didn't check this crystal or its elements' references for such a step. One could make its cell and energy wrong."], "structure": {"cell": {"a": 9.34}, "sites": [["Eu", "2a", 0, 0, 0], ["Os", "8c", 0.25, 0.25, 0.25], ["Sb", "24g", 0, 0.1566, 0.3409]], "relaxed_in": "r²SCAN+D4", "starting_structure": "a calculated one from the Materials Project", "before_relaxation": {"space_group": "Im-3", "cell": {"a": 9.659}, "sites": [["Eu", "2a", 0, 0, 0], ["Os", "8c", 0.25, 0.25, 0.25], ["Sb", "24g", 0, 0.1569, 0.3396]]}}, "values": {"volume_Å3_per_atom": 23.97, "density_g_per_cm3": 9.68, "formation_energy_eV_per_atom": -0.217, "band_gap_eV": 0.0, "magnetic_order": "ferromagnetic", "net_spin_moment_μB_per_formula_unit": 5.75, "largest_atomic_spin_moment_μB": 6.86}, "notes_on_the_results": {"notes": ["Relaxed EuOs₄Sb₁₂: space group Im-3, 17 atoms in the primitive cell, 23.97 Å³ per atom, 9.68 g/cm³", "Neighbours: Eu has 12 Sb at 3.50 Å [distorted icosahedron]. Os has 6 Sb at 2.63 Å [octahedron, angles 84 to 96°]. Sb has 2 Os at 2.63 Å (125° apart), 2 Sb at 2.93 and 2.97 Å and 1 Eu at 3.50 Å.", "Formation energy: −0.217 eV per atom, from distorted bcc Eu (space group Cmme, antiferromagnetic in r²SCAN+D4), hcp Os (space group P6_3/mmc) and rhombohedral Sb (space group R-3m).", "Magnetism: ferromagnetic, with a net moment of 5.75 μB per formula unit (μ₀M = 0.165 T). The moments within atomic spheres, whose radii are about 0.4 of each atom's shortest bond and so grow with it, are Eu 6.86, Os −0.14 μB.", "This is the lowest state found from four collinear starts. On the structure relaxed from parallel spins, rougher runs with fewer k-points give the states these energies in meV per Eu, by the share of Eu–Eu pairs that are opposed: parallel, 0; 1/4 at 8.09 Å, +14.3; all at 8.09 Å, +20; half at 8.09 Å, +23. With each relaxed and with the full k-points, the best other state of short period lies 23 meV per Eu higher. An order that turns over less often, as with two layers up and two down, or unevenly, as with one spin in four, lies closer to parallel spins, at +15.3 meV per Eu with the full k-points, but isn't counted as the best other state.", "Band gap (r²SCAN+D4): none, so it is a metal. Its Fermi level lies about 0.8 eV below a gap of about 0.5 eV, with 2 holes between them for every 17 atoms. The density of states at the Fermi level, averaged over about 0.1 eV, is 0.77 per eV per atom. Its spin polarisation is 38%, in favour of the majority spin."]}, "run_times": {"this_calculation": ["r²SCAN+D4 single point, 3 runs (17 atoms, spin-polarised): from 14 s (3×3×3 k-mesh) to 21 s (108 k-points, light settings) on 4 vCPUs, summing to 53 s.", "r²SCAN+D4 single point, 8 runs (spin-polarised): from 9 s (17 atoms, 128 k-points, light settings) to 3.8 min (68 atoms, 64 k-points) on 16 vCPUs (AMD EPYC), summing to 8.2 min.", "r²SCAN+D4 relaxation, 2 runs (spin-polarised): 15 s (17 atoms, 5×5×5 k-mesh, 5 steps) and 31 s (34 atoms, 54 k-points, 3 steps) on 16 vCPUs (AMD EPYC).", "r²SCAN+D4 single point with band energies (17 atoms, 256 k-points, bands at 35 k-points, spin-polarised): 23 s on 16 vCPUs (AMD EPYC).", "Together these used 2.5 vCPU-hours."]}}